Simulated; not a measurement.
{"formula": "MnFeTi2O6", "space_group": "P1", "property": "magnetic ground state among collinear orders", "method": {"name": "r²SCAN+U (U = 1.7 eV on Mn, 2.5 eV on Fe and 1.4 eV on Ti)", "program": "dft", "known_error": "On oxides and halides with a U in our tests, it told rightly whether a magnet has a net moment or is an antiferromagnet in 158 of 184, missed measured ordered moments by 0.3 μB on average, and gave an order to 10 of 11 that really have none."}, "notes": ["The moments are spins alone, and a site's is that within a sphere whose radius is about 0.4 of its atom's shortest bond.", "A label such as Ti1 counts that element's sites, in the structure's order.", "In our tests on oxides, the gap in r²SCAN with a U missed measured ones by 0.5 eV on average, and was about as often too wide as too narrow."], "caution": "Some of these results are doubtful; see the notes after them.", "structure": {"cell": {"a": 5.11, "b": 5.113, "c": 5.552, "alpha": 91.16, "beta": 116.32, "gamma": 119.55}, "sites": [["Mn", "1a", 0, 0, 0], ["Fe", "1a", 0.4273, 0.7106, 0.1435], ["Ti", "1a", 0.0097, 0.5025, 0.5165], ["Ti", "1a", 0.4249, 0.2094, 0.6349], ["O", "1a", 0.214, 0.791, 0.3441], ["O", "1a", 0.2372, 0.9198, 0.8095], ["O", "1a", 0.4953, 0.5729, 0.8197], ["O", "1a", 0.5533, 0.4065, 0.3481], ["O", "1a", 0.8862, 0.3108, 0.8079], ["O", "1a", 0.9439, 0.1364, 0.3465]], "relaxed_in": "r²SCAN+U (U = 1.7 eV on Mn, 2.5 eV on Fe and 1.4 eV on Ti)", "starting_structure": "a calculated one from the Materials Project"}, "values": {"magnetic_order": "antiferromagnetic", "kind_of_order_is_decided_in_this_method": true, "net_moment_μB_per_formula_unit": 0.0, "site_moments_μB": {"Mn": [4.13, -4.13], "Fe": [3.41, -3.41], "Ti1": [0.03, -0.03], "O4": [0.03, -0.03], "O5": [0.03, -0.03]}, "list_of_orders": [{"order": "the ground state's order (spins opposed in none of the Fe–Mn pairs at 3.00 Å, all at 3.06 Å, none at 4.04 Å, half of the Mn–Mn pairs at 5.12 Å and all at 5.15 Å)", "energy_meV_per_magnetic_atom": -12.5}, {"order": "spins opposed in none of the Fe–Mn pairs at 3.00 Å, all at 3.06 Å, all at 4.04 Å, half of the Mn–Mn pairs at 5.12 Å and all at 5.15 Å", "energy_meV_per_magnetic_atom": -11.7}, {"order": "spins opposed in none of the Fe–Mn pairs at 3.00 Å, half at 3.06 Å, none at 4.04 Å, half of the Mn–Mn pairs at 5.12 Å and all at 5.15 Å", "energy_meV_per_magnetic_atom": -7.9}, {"order": "Fe opposed to Mn (spins opposed in all of the Fe–Mn pairs at 3.00 Å, all at 3.06 Å, all at 4.04 Å, none of the Mn–Mn pairs at 5.12 Å and none at 5.15 Å)", "energy_meV_per_magnetic_atom": -5.8}, {"order": "parallel spins", "energy_meV_per_magnetic_atom": 0}]}, "ground_state": {"method": "r²SCAN+U", "program": "dft", "energy_above_hull_meV_per_atom": 0}, "notes_on_the_results": {"notes": ["By their coarse meshes of k-points, the list's energies can be several meV off.", "Spins are parallel out to 3.02 Å, and opposed in all of the Fe–Mn pairs at 3.04 Å and in none at 4.06 Å. The spins form (0 1 −1) layers 1.6 to 2.1 Å apart, two up and two down.", "This is the lowest state found from 16 collinear starts. The list's distances and energies, per Mn or Fe atom, are from rougher runs with fewer k-points, on the structure relaxed from parallel spins. With the two compared states relaxed and with the full k-points, this state lies 13.4 meV per Mn or Fe atom below parallel spins. The list leaves out further states, from −6.7 up.", "The electrons with a U may settle in several states, and this is the lowest that a search found in this cell."]}}